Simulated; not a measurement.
{"formula": "Ca3V2O8", "space_group": "C2/m", "property": "Seebeck coefficient against doping and temperature", "of": {"carriers": "electrons"}, "method": {"name": "Boltzmann equation at a constant relaxation time, on r²SCAN's bands with spin–orbit coupling", "program": "The DFT code and BoltzTraP2 26.3.1", "known_error": "In our only tests with gaps over 1 eV in r²SCAN, on three oxides and TiCoSb, whose gaps reach 2.2 eV, it fell short of all 14 measured coefficients, typically by a third."}, "notes": ["BoltzTraP2 interpolated the bands from 132 k-points that symmetry leaves distinct, and misses further points near the edges by about 1 meV.", "Each mass is that of one parabolic band with as many electrons and the same conductivity or Seebeck coefficient.", "The values without an axis are for grains of all orientations side by side. In so low a symmetry the axes are the conductivity's principal ones, which are found anew at each doping and temperature.", "While one sign of carrier conducts, the coefficient depends on how the relaxation time changes with energy, and not on its length. The second set of values has scattering in proportion to the density of states, which in doped crystals missed measurements by more, nearly always falling short, and sometimes had the wrong sign.", "Doping only moves the Fermi level in the static crystal's bands, which is crude at 10²¹ per cm³. Phonon drag and polarons are left out, and whether the crystal can be so doped or so heated isn't calculated.", "The remaining notes are on the crystal's structure and ground state.", "In our tests on thirteen oxides of pentavalent V, the gap in r²SCAN was from 13% narrower than the measured one to 30% wider, and more often wider."], "caution": "Some of these results are doubtful; see the notes after them.", "values": {"net_doping_per_cm3": [1e+18, 1e+19, 1e+20, 1e+21], "seebeck_coefficient_microvolt_per_K": {"300 K": [-665, -467, -274, -112], "600 K": [-756, -558, -360, -170], "900 K": [-804, -606, -408, -213]}, "seebeck_coefficient_with_scattering_by_density_of_states_microvolt_per_K": {"300 K": [-594, -396, -204, -42], "600 K": [-688, -489, -292, -103], "900 K": [-743, -545, -347, -152]}, "seebeck_coefficient_by_axis_microvolt_per_K": {"best conducting": {"300 K": [-662, -464, -270, -104], "600 K": [-749, -550, -353, -162], "900 K": [-800, -602, -404, -210]}, "second": {"300 K": [-666, -468, -275, -115], "600 K": [-759, -561, -364, -174], "900 K": [-803, -604, -406, -210]}, "third": {"300 K": [-669, -472, -279, -119], "600 K": [-762, -564, -367, -177], "900 K": [-811, -612, -414, -219]}}, "conductivity_over_relaxation_time_1e18_per_ohm_m_s": {"300 K": [0.011, 0.11, 1.1, 9.3], "600 K": [0.0073, 0.073, 0.72, 6.2], "900 K": [0.0047, 0.047, 0.47, 4.2]}, "conductivity_over_relaxation_time_by_axis_1e18_per_ohm_m_s": {"best conducting": {"300 K": [0.014, 0.14, 1.4, 11], "600 K": [0.0085, 0.085, 0.84, 7.0], "900 K": [0.0053, 0.053, 0.53, 4.7]}, "second": {"300 K": [0.011, 0.1, 1.0, 8.7], "600 K": [0.007, 0.07, 0.69, 5.9], "900 K": [0.0045, 0.045, 0.45, 4.0]}, "third": {"300 K": [0.0095, 0.095, 0.93, 8.2], "600 K": [0.0065, 0.065, 0.64, 5.6], "900 K": [0.0043, 0.043, 0.43, 3.8]}}, "fermi_level_above_the_conduction_band_bottom_eV": {"300 K": [-0.13, -0.08, -0.01, 0.08], "600 K": [-0.34, -0.22, -0.1, 0.03], "900 K": [-0.58, -0.4, -0.22, -0.03]}, "conductivity_mass_in_electron_masses": {"300 K": [2.5, 2.5, 2.5, 3.0], "600 K": [3.8, 3.8, 3.9, 4.6], "900 K": [6.0, 6.0, 6.0, 6.8]}, "seebeck_mass_in_electron_masses": {"300 K": [3.8, 3.8, 3.8, 4.1], "600 K": [3.8, 3.8, 3.8, 3.7], "900 K": [3.7, 3.7, 3.7, 3.6]}, "highest_power_factor_over_relaxation_time_1e10_W_per_m_K2_s": {"300 K": 12, "600 K": 18, "900 K": 19}, "doping_at_that_power_factor_per_cm3": {"300 K": 6e+20, "600 K": 8e+20, "900 K": 1e+21}, "seebeck_coefficient_at_that_power_factor_microvolt_per_K": {"300 K": -142, "600 K": -186, "900 K": -213}, "gap_of_these_bands_eV": 3.88}, "structure": {"cell": {"a": 9.819, "b": 5.498, "c": 6.838, "beta": 114.37}, "sites": [["Ca", "2a", 0, 0, 0], ["Ca", "4i", 0.1763, 0, 0.5851], ["V", "4i", 0.3943, 0, 0.2079], ["O", "4i", 0.2577, 0, 0.3055], ["O", "4i", 0.3177, 0, 0.9387], ["O", "8j", -0.0013, 0.2407, 0.2947]], "relaxed_in": "r²SCAN", "starting_structure": "a calculated one from the Materials Project"}, "ground_state": {"method": "r²SCAN", "program": "dft", "energy_above_hull_meV_per_atom": 0, "magnetic_order": "none"}, "notes_on_the_results": {"notes": ["The bands have a gap of 3.88 eV, against a gap of 3.88 eV without spin–orbit coupling.", "Within 0.3 eV of their bottom, the conduction bands have minima at the zone-boundary point k = (0.5, 0.5, 0) (2 valleys), at the zone-boundary point k = (1, 0, −0.5) (one valley, 0.08 eV higher), at Γ (one valley, 0.24 eV higher) and at a point near k = (0, 0.6, 0) (2 valleys, 0.29 eV higher). Here k is in the reciprocal axes of the conventional cell. Valleys with a barrier of under 15 meV between them count as one.", "The highest power factor is sought among the dopings of 10¹⁷ to 10²¹ per cm³ that give the coefficient the carriers' own sign, and leave the Fermi level within 0.5 eV of the gap. At 900 K it is still rising at one of those limits."]}, "run_times": {"this_property": ["r²SCAN+SOC single point with band energies, 2 runs (13 atoms, 60 k-points): 69 s (bands at 100 k-points) and 2.3 min (bands at 72 k-points) on 16 vCPUs (Intel Xeon).", "BoltzTraP2, band interpolation and Boltzmann transport (13 atoms, 12 bands, 132 irreducible k-points): 7 s on 4 vCPUs (AMD EPYC).", "BoltzTraP2, band interpolation and search for valleys (13 atoms, 12 bands, 132 irreducible k-points): 3 s on 4 vCPUs (AMD EPYC).", "Together these used 56 vCPU-minutes."]}}